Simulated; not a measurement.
{"formula": "La3TiN4", "space_group": "Pmn2_1", "property": "orbital make-up of the electronic states", "method": {"name": "r²SCAN, with Löwdin's projections of the states", "program": "our DFT code", "known_error": "In our tests on 61 crystals, our DFT code and VASP agreed within 0.05 eV on a centre and 1 point on a share nine times in ten, but another choice of orbitals often changes a share by 10 to 60% of itself, and typically moves a centre by 0.1 eV, or by 0.3 for an early metal's d and 0.7 for a metal's p."}, "notes": ["Our DFT code projects the states on free atoms' orbitals, made orthogonal by Löwdin's method, and our own script averages over energy, so counts and shares are approximate.", "A shell's centre is the mean energy of the middle 80% of its filled states, over all its element's atoms, and its marks are the means around their 10% and 90% points. Its count includes its share of the bonds, so a formally empty shell has one too.", "What a shell has below the lowest energy that is counted, as in the 2s bands of N, O and F, is left out, so its count can be short.", "Energies are from the Fermi level, and states are counted down to −12 eV. A shell may have gaps between its marks, so its centre is a mean and needn't be a level. Weight in a distant band can pull a mark far out, and the centre too.", "Densities of states are of both spins, and are converged to about 5%, except beside narrow peaks and in dips. Those at the Fermi level are averaged over about 0.1 eV, so beside a steep edge they take in its tail.", "The rest of the states lies in shells that aren't named, such as most elements' outer s, or in no orbital, as between the atoms. Most metals' empty p shells aren't projected on, so their neighbours' counts and shares take in part of that weight.", "The d shell of La is wide enough to take in part of the neighbours' states, so its weight in the filled states and at the Fermi level can be too high.", "The f shell of La is empty in the free atom, so its count is mixed in from other states, and its weight in the filled states and at the Fermi level depends much on the projection."], "caution": "The crystal's structure or ground state is in some doubt; see the notes after the results.", "structure": {"cell": {"a": 7.585, "b": 7.051, "c": 5.593}, "sites": [["La", "2a", 0, 0.1288, 0], ["La", "4b", 0.2424, 0.3429, 0.4937], ["Ti", "2a", 0, 0.8251, 0.5223], ["N", "2a", 0, 0.0994, 0.4763], ["N", "2a", 0, 0.8053, 0.8636], ["N", "4b", 0.2228, 0.6985, 0.4381]], "relaxed_in": "r²SCAN", "starting_structure": "a calculated one from the Alexandria database"}, "values": {"filled_shells": {"La 5d": {"electrons_per_atom": 1.5, "centre_eV": -3.56, "lower_mark_eV": -4.7, "upper_mark_eV": -1.0}, "La 4f": {"electrons_per_atom": 0.2, "centre_eV": -3.03, "lower_mark_eV": -4.4, "upper_mark_eV": -0.3}, "Ti 3d": {"electrons_per_atom": 2.2, "centre_eV": -3.89, "lower_mark_eV": -4.6, "upper_mark_eV": -2.8}, "N 2p": {"electrons_per_atom": 4.0, "centre_eV": -3.6, "lower_mark_eV": -4.6, "upper_mark_eV": -2.5}}, "states_at_the_fermi_level_per_eV_per_atom": 0.2, "mean_states_per_eV_per_atom_in_ranges_from_the_fermi_level": {"−1.5 to 0 eV": 0.083, "−0.3 to 0 eV": 0.24, "0 to 0.3 eV": 0.26, "0 to 1.5 eV": 0.61}, "shares_at_the_fermi_level_percent": {"La 5d": 56, "La 4f": 13, "Ti 3d": 10, "N 2p": 10, "the rest": 12}, "states_at_the_fermi_level_per_eV_per_atom_of_its_element": {"La 5d": 0.3, "La 4f": 0.068, "Ti 3d": 0.16, "N 2p": 0.04}}, "ground_state": {"method": "r²SCAN", "program": "our DFT code", "energy_above_hull_meV_per_atom": 93, "magnetic_order": "ferromagnetic", "kind_of_order_is_decided_in_this_method": false}, "notes_on_the_results": {"notes": ["Within 1.5 eV of the Fermi level the density of states, per eV and atom and averaged over about 0.1 eV, is highest (1.11) at the upper end of that range. Unaveraged, it is under 0.002, as in a gap or a very light band, from about −1.82 to −1.02 eV.", "The remaining notes are on the crystal's structure and ground state.", "The magnetic order is undecided, since a rougher run with opposed spins, which are slight within the atomic spheres, ended near or below parallel spins and wasn't followed up. DFT often gives a metal weak moments that the real one lacks, so this one's may not be real."]}, "run_times": {"this_property": ["Our DFT code, r²SCAN single point with density of states (16 atoms, 175 k-points, 1,080-point k-mesh for the density of states, spin-polarised): 3.3 min on 16 vCPUs (AMD EPYC)."]}}